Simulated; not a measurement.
{"formula": "Ba2CaWN4", "space_group": "Fddd", "property": "refractive index and optical absorption", "method": {"name": "r²SCAN by independent particles, moved to HSE06's gap, without excitons, local fields, phonons or spin–orbit coupling", "program": "dft", "known_error": "In our tests on 54 crystals with direct gaps over 1.2 eV, it missed the refractive index measured below the gap by 3% on average, while Abbe numbers were about a quarter too high, and absorption near the edge was often only half the measured."}, "notes": ["If p, d or f levels of W form a band edge, spin–orbit coupling mixes them, which can brighten a weak or forbidden transition, though not one that parity forbids.", "The onsets share the error of HSE06's gap. In our tests on 150 semiconductors to which it gave 1 to 4 eV, HSE06 missed the measured gap by 0.3 eV on average, and was up to about 1 eV too narrow in ionic ones.", "Coordinates of k are in the reciprocal axes of the conventional cell.", "The remaining notes are on the crystal's structure and ground state.", "A real form can lie above another if it is made at high pressure or temperature. DFT can also misrank two forms, as r²SCAN puts rutile above anatase, and hcp Co above bcc.", "The gap in r²SCAN is typically 20 to 30% too narrow, by our tests."], "values": {"refractive_index_at_long_wavelengths": 2.38, "electronic_permittivity": 5.67, "refractive_index_at_589_nm": 2.52, "refractive_index_at_589_nm_by_polarisation": {"along a": 2.5, "along b": 2.57, "along c": 2.47}, "birefringence_at_long_wavelengths": 0.068, "birefringence_at_589_nm": 0.101, "abbe_number": 12, "onset_of_direct_absorption_at_1_per_μm_eV": 3.08, "onset_above_band_gap_eV": 0.21, "onset_of_direct_absorption_at_10_per_μm_eV": 3.38, "direct_absorption_at_589_nm_per_μm": 0, "efficiency_of_an_ideal_solar_cell_0.5_μm_thick_by_direct_absorption_percent": 4.0}, "structure": {"origin_choice": 2, "cell": {"a": 10.842, "b": 11.998, "c": 17.967}, "sites": [["Ba", "16e", 0.3049, 0.125, 0.125], ["Ba", "16g", 0.125, 0.125, 0.5133], ["Ca", "16g", 0.125, 0.125, 0.2859], ["W", "16f", 0.125, 0.3825, 0.125], ["N", "32h", 0.0147, 0.0261, 0.3828], ["N", "32h", 0.1163, 0.2919, 0.2093]], "relaxed_in": "r²SCAN", "starting_structure": "a measured one from the Crystallography Open Database"}, "ground_state": {"method": "r²SCAN", "program": "dft", "energy_above_hull_meV_per_atom": 12, "magnetic_order": "none"}, "notes_on_the_results": {"notes": ["Every transition is moved up by 0.61 eV, which makes the least direct gap 2.90 eV, as in HSE06. The band gap in HSE06 is 2.87 eV, and without phonons nothing is absorbed between the two.", "The transition across r²SCAN's least direct gap, at a point near k = (0.8, 0, 0), is weak: its Kane energy 2|p|²/m is 0.08 eV, as a mean over polarisations (0.00 along a, 0.00 along b and 0.23 along c). The first transition at that point whose mean Kane energy is 1 eV or more lies 1.54 eV higher.", "The polarisations' onsets lie close together: their spread, from where one reaches 1 per μm to where all do, is 0.06 eV.", "Up to 10 eV, the mean ε₂, smoothed, has a peak of 6.4 at 5.4 eV.", "Sunlight (AM1.5G) offers 2.6 mA/cm² above the band gap of 2.87 eV, of which a film 500 nm thick on a mirror, with no reflection at its front, absorbs 1.7. With only the radiative loss of a perfect absorber with that gap, a film's efficiency would be 4.0%.", "The remaining notes are on the crystal's structure and ground state.", "The crystal lies 12 meV per atom above another structure of this formula, one built by analogy with a form of Ba₂CaMoN₄, in space group Pbca."]}, "run_times": {"this_property": ["HSE06 single point with band energies (32 atoms, 3×3×3 k-mesh, bands at 2 k-points): 39 s on 32 vCPUs (AMD EPYC).", "r²SCAN single point with independent-particle optics (32 atoms, 32 k-points, 195 empty bands): 6.9 min on 16 vCPUs (AMD EPYC).", "r²SCAN single point with independent-particle optics (32 atoms, 32 k-points, 1 k-point for the optics, 130 empty bands): 2.4 min on 4 vCPUs (Intel Xeon).", "Together these used 2.4 vCPU-hours."]}}